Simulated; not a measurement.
{"formula": "(NH3OH)2TiF6·2H2O", "space_group": "P2_1/c", "property": "relaxed structure and formation energy", "method": {"name": "r²SCAN+U+rVV10 (U = 1.4 eV on Ti)", "program": "dft", "known_error": "On molecular and organic crystals with hydrogen in our tests, none with a Hubbard U, it put 14 formation energies 0.1 eV per atom below their measured enthalpies, and made volumes 5% too small, on average."}, "notes": ["The hull is built from a list of measured and predicted phases of these elements, in the same method. Most of those were relaxed by a learned potential and then loosely by DFT, which in a few left the potential's cell as it was.", "The energies of the metals with a U, and of O₂, F₂ and Cl₂, each have a shift that is fitted to measured formation enthalpies.", "In our tests on fluorides of Cr and Co, the method favoured the metal's higher valence by about 0.2 eV per metal atom, which bears on the energy above the hull.", "The formation energy leaves out zero-point energy, which matters with so much hydrogen, and in our tests those of compounds rich in N–H bonds lay 0.06 to 0.19 eV per atom below their measured enthalpies.", "A label such as H1 counts that element's sites, in the structure's order.", "Our list of phases has no other structure of this formula, so none was compared.", "In our tests on five chlorides and bromides, the gap in r²SCAN with a U was up to 1.5 eV too narrow. We have tested no fluoride, whose gap may be several eV too narrow."], "structure": {"cell": {"a": 6.011, "b": 9.954, "c": 7.389, "beta": 110.94}, "sites": [["N", "4e", 0.3938, 0.202, 0.7882], ["H", "4e", 0.1438, 0.6257, 0.1665], ["H", "4e", 0.163, 0.6225, 0.9579], ["H", "4e", 0.2332, 0.2438, 0.778], ["H", "4e", 0.3308, 0.0536, 0.6085], ["H", "4e", 0.4382, 0.1268, 0.8908], ["H", "4e", 0.5261, 0.224, 0.3267], ["Ti", "2a", 0, 0, 0], ["O", "4e", 0.2488, 0.6041, 0.0955], ["O", "4e", 0.3751, 0.1505, 0.6059], ["F", "4e", -0.0286, 0.1452, 0.1533], ["F", "4e", 0.0543, 0.6141, 0.7116], ["F", "4e", 0.3265, 0.0341, 0.0743]], "relaxed_in": "r²SCAN+U+rVV10 (U = 1.4 eV on Ti)", "before_relaxation": {"source": "a measured one from the Crystallography Open Database", "space_group": "P2_1/c", "cell": {"a": 6.203, "b": 10.057, "c": 7.464, "beta": 110.65}, "sites": [["N", "4e", 0.3922, 0.1973, 0.7869], ["H", "4e", 0.169, 0.6253, 0.148], ["H", "4e", 0.187, 0.6285, 0.986], ["H", "4e", 0.271, 0.2265, 0.788], ["H", "4e", 0.338, 0.071, 0.605], ["H", "4e", 0.428, 0.143, 0.858], ["H", "4e", 0.489, 0.2443, 0.315], ["Ti", "2a", 0, 0, 0], ["O", "4e", 0.2501, 0.6079, 0.0922], ["O", "4e", 0.3666, 0.1495, 0.6039], ["F", "4e", 0.0124, 0.1368, 0.1599], ["F", "4e", 0.0515, 0.6179, 0.6989], ["F", "4e", 0.3123, 0.0283, 0.0646]]}}, "values": {"formation_energy_eV_per_atom": -1.486, "energy_above_hull_meV_per_atom": 126, "band_gap_eV": 4.43, "gap_is_direct": true, "least_direct_gap_eV": 4.43, "density_g_per_cm3": 2.14, "volume_Å3_per_atom": 8.26, "magnetic_order": "none", "dimensions_of_bonding": 0, "is_polar": false, "nearest_neighbours_Å": {"H–O": 0.98, "N–H": 1.03, "H–F": 1.7, "Ti–F": 1.86}, "neighbours": {"N": "3 H (2 at 1.03 and 1 at 1.05 Å) and 1 O at 1.41 Å", "H1 and H2": "1 O at 0.98 Å, facing 1 F at 1.70 to 1.72 Å (O–H···F 163 to 164°)", "H3 and H5": "1 N at 1.03 Å, facing 1 F at 1.87 to 1.95 Å (N–H···F 143 to 151°)", "H4": "1 O at 1.00 Å, facing 1 O at 1.64 Å (O–H···O 176°)", "H6": "1 N at 1.05 Å, facing 1 O at 1.74 Å (N–H···O 177°)", "Ti": "6 F (2 at 1.86, 2 at 1.87 and 2 at 1.88 Å) [TiF₆ octahedron]", "O1": "2 H at 0.98 Å (108° apart)", "O2": "1 H at 1.00 Å and 1 N at 1.41 Å", "F1 and F2": "1 H at 1.70 to 1.72 Å (bonded to another atom) and 1 Ti at 1.86 to 1.88 Å", "F3": "1 Ti at 1.87 Å"}, "lowest_mixture_of_other_formulas": [{"formula": "(H3O)Ti(H5O2)F6", "space_group": "Pna2_1", "share_of_atoms": 0.48, "formation_energy_eV_per_atom": -1.964, "structure_is_from": "the Materials Project"}, {"formula": "H2O", "space_group": "R-3", "share_of_atoms": 0.24, "formation_energy_eV_per_atom": -1.085, "structure_is_from": "the Materials Project"}, {"formula": "(NH4)2TiF6", "space_group": "P-3m1", "share_of_atoms": 0.227, "formation_energy_eV_per_atom": -1.803, "structure_is_from": "the Materials Project"}, {"formula": "N2", "share_of_atoms": 0.053}], "energy_above_that_mixture_meV_per_atom": 126}, "measured": ["Measured at an unlisted temperature: a = 6.203 Å, b = 10.057 Å, c = 7.464 Å and β = 110.65° (Monatshefte für Chemie 130, 401, 1999; COD 1520822). The relaxed volume is 5.2% smaller. In the measured cell, the relaxed fractional coordinates put every atom within 0.30 Å of its measured place.", "Measured: volume 8.71 Å³/atom (diffraction)."], "notes_on_the_results": {"notes": ["DFT reaches this structure both by itself and after a learned potential has taken the relaxation's first steps. No distortion of lower symmetry was looked for, except any that an order of spins or orbitals brings, so the crystal may be unstable against one.", "Its volume ends 5% smaller than in the measured structure from which it began. The calculation leaves out thermal and zero-point expansion.", "The strongest bonds, judged by their lengths, form separate TiF₆, NH₃OH and H₂O groups, and the shortest contact between those is H–O at 1.64 Å. Between atoms other than H it is F–F at 2.62 Å.", "The formation energy is relative to N₂ molecules, H₂ molecules, Ti's fitted energy, O₂'s fitted energy and F₂'s fitted energy.", "The relaxed crystal is itself among the listed phases, one from the Materials Project, and the Materials Project or the COD lists a sample in its space group.", "No lower state came from starting with parallel spins.", "Occupations of the d shells' natural orbitals, out of 1 for each spin, with U = 1.4 eV on Ti: Ti, 0.26 × 2, 0.16, 0.15 × 2 in both spins.", "The band gap is direct, at the zone-boundary point k = (0.5, 0, 0). Here k is in the reciprocal axes of the conventional cell."]}, "run_times": {"relaxation_and_ground_state": ["The learned potential PET-MAD, first guess at the structure, which DFT may not use (50 atoms): 21 s on 4 vCPUs (AMD EPYC).", "r²SCAN+U+rVV10 single point, 2 runs (50 atoms, 24 k-points, spin-polarised): 50 to 51 s each on 16 vCPUs (AMD EPYC).", "r²SCAN+U+rVV10 relaxation, 4 runs (50 atoms): from 25 s (20 k-points, 3 steps) to 3.3 min (24 k-points, 20 steps) on 16 vCPUs, summing to 7.8 min.", "r²SCAN+U+rVV10 single point with band energies, 3 runs (50 atoms, 108 k-points): from 30 s (bands at 22 k-points) to 62 s (bands at 86 k-points) on 16 vCPUs, summing to 2.2 min.", "Together these used 3.1 vCPU-hours."]}}